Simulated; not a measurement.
{"formula": "Ba2MnTiO6", "space_group": "Fm-3m", "property": "altermagnetism and spin splitting", "method": {"name": "r²SCAN+U (U = 1.7 eV on Mn and 1.4 eV on Ti)", "program": "dft", "known_error": "Its classing of a given order agreed with a second analysis for all 137 antiferromagnets in our tests, so it is as sure as the calculated order and structure."}, "notes": ["In the calculated order, spins are opposed in half of the Mn–Mn pairs at 5.59 Å and in all at 7.90 Å. The real crystal's pattern can be another.", "The remaining notes are on the crystal's structure and ground state.", "In our tests on oxides, the gap in r²SCAN with a U missed measured ones by 0.5 eV on average, and was about as often too wide as too narrow.", "r²SCAN+U can choose the wrong magnetic order, or give one to a crystal that really has none."], "caution": "The crystal's structure or ground state is in some doubt; see the notes after the results.", "structure": {"cell": {"a": 7.899}, "sites": [["Ba", "8c", 0.25, 0.25, 0.25], ["Mn", "4a", 0, 0, 0], ["Ti", "4b", 0.5, 0.5, 0.5], ["O", "24e", 0.2471, 0, 0]], "relaxed_in": "r²SCAN+U (U = 1.7 eV on Mn and 1.4 eV on Ti)", "starting_structure": "a calculated one from the Alexandria database"}, "values": {"is_altermagnet": false, "largest_spin_moment_within_a_sphere_μB": 2.64}, "ground_state": {"method": "r²SCAN+U", "program": "dft", "energy_above_hull_meV_per_atom": 64, "magnetic_order": "antiferromagnetic"}, "notes_on_the_results": {"notes": ["It isn't an altermagnet, since a translation takes one spin's atoms to the other's, which makes the two spins' bands the same at every k-point. None of the orders that were searched is one.", "The remaining notes are on the crystal's structure and ground state.", "The crystal lies 64 meV per atom above another structure of this formula, one from our own calculations in space group R3m.", "In rougher runs, whose k-points may differ, another magnetic order lies only 1.7 meV per Mn above the one that is given, and has a gap in r²SCAN+U that is about 0.5 eV narrower."]}}